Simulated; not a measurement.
{"material": "amorphous Si₅₈Ca₃₃Zr₉ oxide", "nominal_atomic_percent": {"Ca": 12.36, "O": 62.55, "Si": 21.72, "Zr": 3.37}, "how_its_cells_were_made": "The learned potential PET-MAD-S 1.6 cooled 6 melts of about 100 atoms (starting temperature 3700 to 4300 K) at 81 to 94 K/ps, with its pressure corrected to DFT's, to 45% of their starting temperature, and then to 300 K in a few ps. VASP, in r²SCAN+rVV10 without spin, then relaxed each glass's atoms and volume at 0 K. Springs kept the hot anions from pairing. So fast a quench leaves more disorder than a real glass has, and the composition may really crystallise or unmix.", "cell": "Number 6 of 6. One cell's values scatter about the glass's.", "atoms_in_the_cell": {"Ca": 13, "O": 63, "Si": 22, "Zr": 3}, "structure": {"method": "A learned potential's quench, last relaxed in r²SCAN+rVV10 by our DFT code.", "cubic_cell_side_angstrom": 11.018, "positions_angstrom": {"Ca": [[5.47, 7.36, 9.56], [1.16, 1.57, 4.41], [2.61, 3.51, 7.62], [4.73, 10.91, 4.07], [3.91, 3.91, 1.83], [2.66, 9.38, 9.95], [9.06, 4.91, 9.31], [2.61, 6.42, 0.06], [10.22, 7.79, 6.07], [6.58, 3.64, 3.76], [8.06, 2.29, 1.09], [4.93, 1.24, 10.2], [2.8, 6.54, 4.19]], "O": [[4.56, 3.0, 8.94], [6.2, 3.72, 1.54], [2.48, 3.07, 5.3], [8.98, 10.47, 3.93], [6.38, 0.81, 7.88], [5.72, 9.97, 6.29], [9.23, 6.31, 4.45], [7.12, 3.18, 7.65], [1.77, 10.7, 8.44], [1.04, 7.92, 10.39], [2.24, 5.57, 2.27], [0.17, 5.55, 9.52], [10.86, 10.23, 2.09], [6.95, 0.82, 10.8], [8.09, 8.87, 7.21], [2.95, 8.65, 6.68], [6.78, 6.4, 2.96], [9.89, 1.88, 3.99], [9.13, 5.92, 7.08], [1.19, 1.62, 7.05], [7.05, 5.14, 5.51], [3.31, 7.28, 8.95], [6.8, 3.88, 10.07], [9.03, 8.26, 2.4], [8.46, 10.55, 1.29], [0.95, 7.35, 7.76], [1.68, 10.61, 5.65], [10.64, 5.92, 1.76], [9.42, 3.91, 5.36], [4.34, 4.59, 4.08], [4.7, 10.18, 8.95], [4.64, 3.76, 6.47], [4.49, 10.69, 1.49], [7.7, 5.79, 0.49], [2.75, 0.87, 3.1], [0.8, 2.36, 9.66], [10.73, 10.85, 10.42], [9.67, 3.34, 10.88], [4.93, 2.1, 4.4], [3.05, 5.99, 6.63], [9.06, 1.52, 8.17], [5.64, 8.8, 2.78], [6.35, 9.22, 0.3], [9.7, 7.73, 9.04], [0.16, 1.66, 1.19], [4.92, 7.07, 4.71], [2.0, 10.82, 0.72], [3.8, 0.6, 6.9], [8.18, 9.75, 9.68], [7.42, 1.52, 3.23], [3.55, 1.96, 0.79], [4.0, 8.23, 0.55], [4.92, 5.54, 0.15], [3.28, 9.17, 4.08], [1.09, 8.0, 4.95], [5.87, 7.54, 7.22], [8.75, 4.07, 2.8], [10.23, 10.0, 7.81], [5.73, 5.35, 8.28], [7.12, 8.31, 4.89], [0.34, 3.91, 3.35], [7.97, 1.22, 5.8], [1.17, 3.96, 0.76]], "Si": [[2.58, 7.29, 7.51], [0.79, 4.88, 2.06], [4.03, 3.27, 5.02], [0.22, 7.12, 9.27], [2.22, 9.09, 5.24], [6.12, 7.59, 3.79], [7.5, 10.37, 11.01], [8.49, 0.99, 4.26], [9.32, 9.81, 2.46], [7.68, 1.67, 7.36], [9.84, 3.53, 3.85], [6.69, 8.64, 6.42], [5.05, 9.15, 1.3], [9.08, 9.14, 8.51], [5.12, 10.84, 7.55], [3.13, 0.65, 1.58], [5.93, 3.78, 8.65], [8.67, 5.36, 5.67], [0.38, 0.08, 0.83], [6.37, 4.83, 0.37], [2.19, 0.32, 7.04], [0.16, 2.88, 0.03]], "Zr": [[8.74, 6.28, 2.34], [5.24, 5.72, 6.28], [10.91, 0.79, 8.63]]}}, "density": {"method": "The volume that VASP's r²SCAN+rVV10 gave after the learned potential's quench.", "known_error": "It was 4% from the measured density (root mean square) in 45 oxide glasses and dense films.", "g_per_cm3": 3.01}, "thermal_conductivity": {"method": "Calculated by the harmonic theory of Allen and Feldman, in r²SCAN+rVV10 without spin, by our plane-wave PAW DFT code. That relaxed the cell's atoms again at its volume, to 0.003 eV/Å, and found its force constants by perturbation theory, at 500 eV and Γ. They were interpolated to 4×4×4 wavevectors, with the long-ranged forces of the Born charges. A mode's diffusivity sums its couplings to the others by the heat flux, and we gave that sum's delta function a Gaussian's standard deviation of 1.3 meV, which is four spacings of the lower half of the modes. The modes have Bose–Einstein statistics, and the structure is frozen at every temperature. Anharmonicity, the long free paths of sound waves, any electrons' heat and a film's interfaces are left out.", "known_error": "It usually reads low, and it failed its check on films. For about 55 bulk oxide glasses at room temperature, it gave a median 0.8 of the measured value, and 0.65 to 1.1 for eight in ten. About a quarter of those were measured as diffusivities, which we multiplied by our own heat capacities. For 19 oxide and nitride films the median was 0.8 too, but that range was 0.5 to 1.6, and it predicted the changes between one laboratory's films no better than assuming none. In–Zn and In–Ga–Zn oxides read 0.45 to 0.75, and no oxide of Hf or Zr could be checked. Other temperatures are nearly unchecked, and the cold values can be much lower still, as Si₃N₄'s was at 100 K.", "at_300_k_w_per_m_k": 0.837, "along_x_y_and_z_at_300_k_w_per_m_k": [0.868, 0.779, 0.863], "by_temperature_w_per_m_k": {"100 K": 0.453, "150 K": 0.613, "200 K": 0.715, "250 K": 0.786, "300 K": 0.837, "400 K": 0.905, "500 K": 0.947, "600 K": 0.974}}, "dielectric_response": {"method": "Perturbation theory in r²SCAN+rVV10 by our DFT code, on a shifted 2×2×2 mesh, with the ions' part from the harmonic modes at Γ. One soft mode can dominate that part in a cell.", "known_error": "These weren't themselves checked against measurements. In 356 oxide cells both constants were a median 2% above those of a method in VASP, whose static constant erred by about 25% against measured oxides. That one was 1.6 to 1.8 times too high for five of nine films with much La or Zr, and only 0.4 to 0.6 of the four highest measured constants, those of Nb₂O₅, SrTa₂O₆, LaLuO₃ and a bismuth borate.", "electronic_dielectric_constant": 2.77, "static_dielectric_constant": 8.93, "mean_born_charges_e": {"Ca": 2.41, "O": -1.83, "Si": 3.18, "Zr": 4.7}}, "run_times": ["r²SCAN+rVV10 relaxation, perturbation theory with a field and Allen–Feldman sums in our DFT code (101 atoms): 458 s on 16 vCPUs (AMD EPYC)."]}